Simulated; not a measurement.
{"formula": "Rb2LaYS4", "space_group": "P2/m", "property": "effective masses", "method": {"name": "r²SCAN+rVV10 without spin–orbit coupling or phonons, as the bare bands' conductivity masses, averaged over each edge's carriers at 300 K", "program": "The DFT code and BoltzTraP2 26.3.1", "known_error": "In our tests against HSE06 with spin–orbit coupling, r²SCAN's mean masses were 8% off for the electrons of 12 semiconductors and 13% off for the holes of nine, which were mostly too light."}, "notes": ["A carrier's mass is the harmonic mean over directions.", "The distance to the next band is the least at one k-point, among the states within 0.1 eV of the edge.", "Coordinates of k are in the reciprocal axes of the conventional cell.", "The remaining notes are on the crystal's structure and ground state.", "The gap in r²SCAN+rVV10 is typically 20 to 30% too narrow, by our tests."], "structure": {"cell": {"a": 7.231, "b": 4.17, "c": 7.98, "beta": 107.51}, "sites": [["Rb", "1a", 0, 0, 0], ["Rb", "1e", 0.5, 0.5, 0], ["La", "1f", 0, 0.5, 0.5], ["Y", "1g", 0.5, 0, 0.5], ["S", "2m", 0.2449, 0, 0.6993], ["S", "2n", 0.2788, 0.5, 0.3047]], "relaxed_in": "r²SCAN+rVV10", "starting_structure": "a calculated one from the Alexandria database"}, "values": {"electron_mass_mₑ": 0.65, "electron_masses_by_direction_mₑ": {"along b": 0.6, "at 2° from a": 0.62, "at 2° from the normal to the ab plane": 0.75}, "electron_density_of_states_mass_mₑ": 1.0, "effective_density_of_conduction_states_at_300_K_per_cm3": 2.7e+19, "conduction_bottom_at": "zone-boundary point k = (0.5, 0.5, −0.5)", "distance_to_the_next_conduction_band_eV": 0.04, "hole_mass_mₑ": 1.2, "hole_masses_by_direction_mₑ": {"at 4° from a": 0.74, "along b": 1.0, "at 4° from the normal to the ab plane": 4.2}, "hole_density_of_states_mass_mₑ": 1.6, "effective_density_of_valence_states_at_300_K_per_cm3": 5.3e+19, "valence_top_at": "Γ", "distance_to_the_next_valence_band_eV": 0.0}, "ground_state": {"method": "r²SCAN+rVV10", "program": "dft", "energy_above_hull_meV_per_atom": 11, "magnetic_order": "none"}, "notes_on_the_results": {"notes": ["The conduction band comes within 0.02 eV of its bottom at Γ too."]}, "run_times": {"this_property": ["r²SCAN+rVV10 single point with band energies, 5 runs (8 atoms, 48 k-points): from 6 s (bands at 74 k-points) to 17 s (bands at 259 k-points) on 16 vCPUs (Intel Xeon), summing to 59 s.", "BoltzTraP2, band interpolation and Boltzmann transport (8 atoms, 7 bands, 582 irreducible k-points): 7 s on 4 vCPUs (AMD EPYC).", "Together these used 16 vCPU-minutes."]}}